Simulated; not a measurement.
{"formula": "BiSe2", "space_group": "C2/m", "property": "point defect", "of": {"defect": "O on Se's site", "site": ["Se", "4i", 0.351, 0, 0.3911]}, "method": {"name": "r²SCAN+rVV10 supercell at one k-point, searched from several starting structures in PBEsol, corrected for its size, and set against HSE06's band edges", "program": "VASP 6.6.1, with our DFT code for the band edges and the permittivity, and pydefect 0.10.1 for the correction"}, "notes": ["Charges from +2 to −2 were calculated, in a supercell of 48 atoms whose images lie 11.5 Å apart. There, at one mean-value k-point, away from Γ, VASP relaxed 17 defect structures with PBEsol, and then, with r²SCAN+rVV10, the best at each charge that the defect held. A relaxation stops, often at its first step in the second functional, once it is predicted to gain under 4 meV more in the first or 8 meV in the second, and that gain is counted. One that runs out of steps may have up to 50 meV left. The size correction (after Kumagai and Oba) uses a static permittivity of 13 to 93 by axis. Of two sites it is on the one that is lowest at a charge of 0, by 0.49 eV in PBEsol. Its other charges were started only there, and on another site its levels may differ.", "O₂ is taken as no richer than at 1000 K and 1 bar, and all else is at 0 K.", "An electron that might trap itself beside it wasn't sought. Only the nearest neighbours are listed, so longer bonds may be left out.", "The remaining notes are on the crystal's structure and ground state.", "The ground state's two gaps alone don't show whether spin–orbit coupling has inverted the bands.", "Without spin–orbit coupling, the gap in r²SCAN+rVV10 of a compound of Pb, Bi or Po can be far wider than the real one, as it is in PbTe and Bi₂Te₃.", "With spin–orbit coupling a gap in r²SCAN+rVV10 is usually too narrow, unless the bands are inverted, so it needn't be nearer the real one than the gap without."], "caution": "Some of these results are doubtful; see the notes after them.", "values": {"host_band_gap_eV": 1.03, "stable_charges": [0], "transition_levels": [], "formation_energy_with_fermi_level_at_valence_band_top_eV": {"0": 0.69}, "formation_energy_with_fermi_level_in_mid_gap_eV": 0.69, "growth_for_these_energies": {"favours_the_defect": "most", "chemical_potentials_from_elements_at_0_K_eV": {"O": -1.69, "Se": 0.0}, "in_equilibrium_with": ["the phases into which the crystal would decompose, in its place", "solid Bi₂Se₃ from the Materials Project", "solid Bi₂O₂Se from the Materials Project"]}}, "structure": {"cell": {"a": 11.213, "b": 4.103, "c": 8.035, "beta": 107.4}, "sites": [["Bi", "4i", 0.1013, 0, 0.3275], ["Se", "4i", 0.351, 0, 0.3911], ["Se", "4i", 0.3903, 0, 0.9299]], "relaxed_in": "r²SCAN+rVV10", "starting_structure": "a calculated one from the Alexandria database"}, "ground_state": {"method": "r²SCAN+rVV10", "program": "our DFT code", "energy_above_hull_meV_per_atom": 37, "magnetic_order": "none"}, "notes_on_the_results": {"notes": ["Aligned by the mean electrostatic potential, HSE06's valence-band top lies 0.18 eV below r²SCAN+rVV10's, and its conduction-band bottom 0.08 eV above r²SCAN+rVV10's, whose gap is 0.77 eV with the supercell's settings. These values leave out spin–orbit coupling, which narrows the ground state's gap by 0.50 eV. Unless it is said below, a deep level stays put while those edges move, so its depth changes by that edge's shift.", "The defect is neutral at every Fermi level, with no level in the gap.", "At a charge of 0, it has 3 Bi at 2.15 to 2.38 Å and 1 Se at 3.46 Å, where Se had 3 Bi at 2.69 to 2.98 Å and 1 Se at 3.28 Å, and lies 0.8 Å off the site.", "These energies put the crystal 37 meV per atom above its competing phases of other formulas, so it is taken as level with them, which narrows the chemical potentials' range or fixes them.", "With the Fermi level at the valence-band top, the formation energy is 1.75 eV at a charge of +2 and 2.43 eV at +1. By these runs those charges are never stable, and in a larger cell the defect may not keep them.", "The remaining notes are on the crystal's structure and ground state.", "The crystal's relaxation moved far from the starting structure.", "The crystal's relaxation began in space group P-1 with 6 atoms in the primitive cell, and ended within 0.03 Å of the higher symmetry of space group C2/m.", "Another structure of this formula, one from the Materials Project in space group C2/m too but with its atoms arranged differently, lies 22 meV per atom below the crystal."], "on_the_method": {"known_error": "This sort of defect wasn't checked systematically, but donors' levels deeper than 0.1 eV were 0.4 eV from measured ones on average, and anion vacancies' 0.6 eV; formation energies were 0.5 eV off for Schottky and Frenkel pairs, nearly all in halides, and a like calculation of neutral oxygen vacancies was 0.8 eV off."}}, "run_times": {"this_property": ["Our DFT code, r²SCAN single point, 2 runs (6 atoms): 9 s (64 k-points) and 16 s (216 k-points) on 4 vCPUs (AMD EPYC).", "Our DFT code, r²SCAN single point with band energies (6 atoms, 160 k-points, bands at 371 k-points): 13 s on 16 vCPUs (AMD EPYC).", "Our DFT code, r²SCAN single point with band energies, 4 runs (6 atoms, 160 k-points): from 15 s (bands at 45 k-points) to 19 s (bands at 15 k-points) on 4 vCPUs (AMD EPYC), summing to 71 s.", "Our DFT code, HSE06 single point with band energies (6 atoms, 105 k-points, bands at 8 k-points): 3.0 min on 16 vCPUs (AMD EPYC).", "Our DFT code, r²SCAN single point with band energies (6 atoms, 120 k-points, bands at 4 k-points): 11 s on 4 vCPUs (AMD EPYC).", "Our DFT code, r²SCAN DFPT Γ-point phonons, permittivity and Born charges with their ground state (6 atoms, 160 k-points, 972-point k-mesh for the density and further k-points of its own for the field's response): 88 s on 16 vCPUs (AMD EPYC).", "pydefect, finite-size charge corrections, 15 runs: 2 to 3 s each on 4 vCPUs, summing to 33 s.", "Its runs, timed or not, include those on the perfect crystal, and any on an element, but not those behind its hull of competing phases."]}}